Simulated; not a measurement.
{"formula": "Rb3OI", "space_group": "P6_3/mmc", "property": "phonon spectrum", "method": {"name": "harmonic phonons by finite displacements in r²SCAN+rVV10", "program": "The DFT code for the forces and phonopy 4.13 for the interpolation, with our own scripts for the force constants and sums", "known_error": "In our tests of r²SCAN on insulators without moments, the highest optical frequency at Γ, without any longitudinal shift, was typically 1.3% from the measured one (91 crystals) and the entropy at 298 K 1.2% (62), with nine in ten within about 6 and 4%, but one soft polar mode was 30% too low."}, "notes": ["The force constants are from frozen waves at 4 distinct wavevectors, on a superlattice that is at least 15 Å across.", "The LO–TO splitting is from Born charges and ε∞ found by perturbation theory with r²SCAN.", "The sums over the modes are given whether or not the crystal survives to each temperature, and leave out anharmonicity and thermal expansion.", "An instability between the calculated wavevectors could be missed, as could a weak one to a uniform strain.", "The Debye temperature is that of a Debye spectrum with the same mean frequency, and can lie far from the usual one, which rests on the sound waves.", "The dispersion's lines are in the reciprocal axes of the conventional cell, and run from Γ up to the wave that doubles the primitive cell. A point with * is interpolated, which is least sure for the lowest branches, and can make a real mode imaginary. At ζ = 0 the longitudinal modes have their shift for that direction.", "The values leave out spin–orbit coupling."], "caution": "The crystal's structure or ground state is in some doubt; see the notes after the results.", "structure": {"cell": {"a": 7.791, "c": 19.531}, "sites": [["Rb", "6h", 0.4833, 0.9666, 0.25], ["Rb", "12k", 0.166, 0.332, 0.0812], ["O", "2a", 0, 0, 0], ["O", "4f", "1/3", "2/3", 0.1599], ["I", "2b", 0, 0, 0.25], ["I", "4f", "1/3", "2/3", 0.5854]], "relaxed_in": "r²SCAN+rVV10", "starting_structure": "a calculated one from the Materials Project"}, "values": {"has_imaginary_modes": false, "highest_frequency_cm-1": 320, "optical_frequencies_at_gamma_cm-1": [21, 21, 24, 24, 26, 26, 31, 32, 34, 34, 36, 36, 37, 38, 39, 42, 42, 42, 44, 44, 44, 45, 46, 46, 46, 47, 47, 47, 47, 51, 58, 58, 59, 59, 61, 61, 62, 62, 64, 65, 65, 65, 68, 68, 68, 70, 72, 74, 74, 76, 76, 81, 81, 86, 86, 88, 88, 88, 88, 93, 93, 97, 97, 100, 113, 119, 131, 138, 140, 194, 194, 207, 214, 214, 225, 225, 265, 265, 268, 268, 276, 288, 288, 291, 299, 317, 320], "frequencies_at_zone_boundary_cm-1": {"A": [13, 13, 13, 13, 24, 24, 25, 25, 25, 25, 32, 32, 35, 35, 35, 35, 39, 39, 43, 43, 43, 43, 44, 44, 45, 45, 46, 46, 47, 47, 47, 47, 58, 58, 59, 59, 59, 59, 61, 61, 61, 61, 66, 66, 66, 66, 68, 68, 75, 75, 75, 75, 76, 76, 83, 83, 83, 83, 89, 89, 89, 89, 94, 94, 94, 94, 105, 105, 127, 127, 140, 140, 201, 201, 201, 201, 244, 244, 244, 244, 276, 276, 282, 282, 282, 282, 300, 300, 319, 319], "M": [27, 28, 30, 31, 33, 34, 35, 35, 35, 36, 36, 38, 38, 39, 40, 42, 44, 44, 46, 46, 47, 47, 47, 47, 48, 49, 49, 49, 49, 51, 52, 52, 52, 53, 54, 55, 58, 59, 60, 60, 60, 60, 60, 60, 60, 62, 62, 68, 68, 72, 74, 75, 78, 82, 84, 86, 87, 87, 88, 88, 94, 94, 95, 96, 99, 104, 110, 114, 124, 126, 128, 135, 198, 200, 213, 218, 222, 225, 238, 252, 255, 264, 265, 265, 283, 293, 294, 303, 307, 314], "L": [28, 28, 30, 30, 32, 32, 34, 34, 37, 37, 37, 37, 42, 42, 43, 43, 43, 43, 45, 45, 46, 46, 47, 47, 47, 47, 48, 48, 51, 51, 52, 52, 52, 52, 55, 55, 58, 58, 59, 59, 60, 60, 62, 62, 63, 63, 64, 64, 70, 70, 75, 75, 82, 82, 83, 83, 87, 87, 88, 88, 94, 94, 95, 95, 99, 99, 115, 115, 123, 123, 132, 132, 204, 204, 209, 209, 225, 225, 244, 244, 255, 255, 277, 277, 278, 278, 303, 303, 310, 310]}, "dispersion_cm-1": {"(ζ, 0, 0)": {"ζ = 0": [0, 0, 0, 21, 21, 24, 24, 26, 26, 31, 32, 34, 34, 36, 37, 37, 38, 39, 42, 42, 42, 44, 44, 45, 45, 46, 46, 46, 47, 47, 47, 47, 51, 58, 58, 59, 59, 61, 61, 62, 64, 65, 65, 65, 68, 68, 68, 70, 70, 72, 74, 74, 76, 76, 81, 81, 86, 88, 88, 88, 88, 90, 93, 93, 97, 98, 100, 113, 119, 131, 138, 140, 194, 194, 207, 214, 225, 225, 265, 265, 265, 268, 268, 276, 288, 291, 299, 305, 317, 320], "ζ = 1/4*": [18, 19, 25, 27, 27, 30, 30, 31, 32, 34, 35, 35, 36, 38, 40, 41, 41, 42, 43, 43, 44, 44, 45, 45, 46, 46, 46, 47, 47, 48, 49, 50, 51, 55, 55, 58, 59, 59, 61, 61, 61, 63, 63, 63, 66, 66, 66, 68, 71, 72, 74, 75, 82, 82, 83, 84, 85, 87, 87, 88, 91, 93, 93, 95, 96, 98, 102, 117, 121, 131, 133, 136, 197, 203, 205, 216, 224, 232, 233, 255, 259, 264, 266, 282, 286, 296, 298, 302, 313, 315], "ζ = 1/2": [27, 28, 30, 31, 33, 34, 35, 35, 35, 36, 36, 38, 38, 39, 40, 42, 44, 44, 46, 46, 47, 47, 47, 47, 48, 49, 49, 49, 49, 51, 52, 52, 52, 53, 54, 55, 58, 59, 60, 60, 60, 60, 60, 60, 60, 62, 62, 68, 68, 72, 74, 75, 78, 82, 84, 86, 87, 87, 88, 88, 94, 94, 95, 96, 99, 104, 110, 114, 124, 126, 128, 135, 198, 200, 213, 218, 222, 225, 238, 252, 255, 264, 265, 265, 283, 293, 294, 303, 307, 314]}, "(ζ, ζ, 0)": {"ζ = 0": [0, 0, 0, 21, 21, 24, 24, 26, 26, 31, 32, 34, 34, 36, 37, 37, 38, 39, 42, 42, 42, 44, 44, 45, 45, 46, 46, 46, 47, 47, 47, 47, 51, 58, 58, 59, 59, 61, 61, 62, 64, 65, 65, 65, 68, 68, 68, 70, 70, 72, 74, 74, 76, 76, 81, 81, 86, 88, 88, 88, 88, 90, 93, 93, 97, 98, 100, 113, 119, 131, 138, 140, 194, 194, 207, 214, 225, 225, 265, 265, 265, 268, 268, 276, 288, 291, 299, 305, 317, 320], "ζ = 1/3*": [31, 31, 31, 31, 33, 34, 37, 37, 38, 38, 39, 40, 40, 40, 40, 43, 43, 44, 44, 45, 45, 45, 47, 48, 48, 49, 50, 50, 50, 53, 54, 54, 54, 55, 55, 55, 56, 56, 56, 57, 57, 58, 58, 59, 60, 62, 65, 65, 71, 71, 73, 77, 82, 84, 84, 87, 87, 87, 87, 87, 91, 96, 96, 96, 100, 100, 115, 117, 117, 125, 130, 130, 200, 206, 206, 220, 232, 232, 237, 237, 237, 263, 282, 282, 283, 287, 287, 292, 310, 310], "ζ = 1/2": [27, 28, 30, 31, 33, 34, 35, 35, 35, 36, 36, 38, 38, 39, 40, 42, 44, 44, 46, 46, 47, 47, 47, 47, 48, 49, 49, 49, 49, 51, 52, 52, 52, 53, 54, 55, 58, 59, 60, 60, 60, 60, 60, 60, 60, 62, 62, 68, 68, 72, 74, 75, 78, 82, 84, 86, 87, 87, 88, 88, 94, 94, 95, 96, 99, 104, 110, 114, 124, 126, 128, 135, 198, 200, 213, 218, 222, 225, 238, 252, 255, 264, 265, 265, 283, 293, 294, 303, 307, 314]}, "(0, 0, ζ)": {"ζ = 0": [0, 0, 0, 21, 21, 24, 24, 26, 26, 31, 32, 34, 34, 36, 36, 37, 38, 39, 42, 42, 42, 44, 44, 45, 45, 46, 46, 46, 47, 47, 47, 47, 57, 58, 58, 59, 59, 61, 61, 62, 62, 64, 65, 65, 65, 68, 68, 68, 72, 74, 74, 76, 76, 78, 81, 81, 86, 86, 88, 88, 88, 88, 93, 93, 97, 97, 100, 115, 119, 131, 138, 140, 194, 194, 214, 214, 225, 225, 265, 265, 268, 268, 276, 276, 288, 288, 299, 302, 317, 320], "ζ = 1/4*": [7, 7, 12, 18, 18, 25, 25, 26, 26, 31, 32, 32, 34, 34, 36, 36, 38, 39, 42, 42, 43, 43, 43, 45, 45, 46, 46, 46, 47, 47, 47, 47, 57, 58, 58, 59, 59, 61, 61, 61, 62, 62, 65, 65, 67, 67, 67, 68, 73, 74, 74, 75, 75, 77, 82, 82, 85, 85, 89, 89, 89, 89, 93, 93, 96, 96, 101, 111, 122, 130, 139, 140, 196, 196, 208, 208, 233, 233, 256, 256, 276, 276, 276, 276, 286, 286, 299, 301, 317, 320], "ζ = 1/2": [13, 13, 13, 13, 24, 24, 25, 25, 25, 25, 32, 32, 35, 35, 35, 35, 39, 39, 43, 43, 43, 43, 44, 44, 45, 45, 46, 46, 47, 47, 47, 47, 58, 58, 59, 59, 59, 59, 61, 61, 61, 61, 66, 66, 66, 66, 68, 68, 75, 75, 75, 75, 76, 76, 83, 83, 83, 83, 89, 89, 89, 89, 94, 94, 94, 94, 105, 105, 127, 127, 140, 140, 201, 201, 201, 201, 244, 244, 244, 244, 276, 276, 282, 282, 282, 282, 300, 300, 319, 319]}}, "density_of_states": {"bin_width_cm-1": 20, "percent_of_modes": [1, 15, 29, 13, 15, 3, 4, 0, 0, 1, 4, 2, 3, 3, 4, 3]}, "mean_frequency_cm-1": 102, "mean_frequency_by_element_cm-1": {"Rb": 71, "O": 247, "I": 49}, "debye_temperature_of_the_mean_frequency_K": 195, "widest_gap_cm-1": 54, "branch_groups": [{"branches": 72, "range_cm-1": [0, 140], "kinetic_energy_percent": {"Rb": 73, "I": 25}}, {"branches": 18, "range_cm-1": [194, 320], "kinetic_energy_percent": {"O": 94}}], "zero_point_energy_meV_per_atom": 18.9, "vibrational_free_energy_meV_per_atom": {"50 K": 16, "100 K": 6, "200 K": -29, "298 K": -75, "600 K": -261, "1000 K": -568}, "vibrational_entropy_J_per_K_mol_atoms": {"50 K": 12.8, "100 K": 25.3, "200 K": 40.5, "298 K": 50.0, "600 K": 67.2, "1000 K": 79.8}, "isochoric_heat_capacity_J_per_K_mol_atoms": {"50 K": 15.4, "100 K": 20.3, "200 K": 23.3, "298 K": 24.2, "600 K": 24.7, "1000 K": 24.9}, "isochoric_specific_heat_at_298_K_J_per_g_K": 0.303, "mean_on_site_force_constant_N_per_m": {"Rb": 32, "O": 61, "I": 19}, "rms_displacement_along_one_axis_at_298_K_Å": {"Rb": 0.187, "O": 0.137, "I": 0.174}, "rms_displacement_along_one_axis_at_0_K_Å": {"Rb": 0.06, "O": 0.071, "I": 0.054}, "rms_displacement_by_axis_at_298_K_Å": {"Rb": {"c": 0.191, "perpendicular to c": 0.186}, "O": {"c": 0.13, "perpendicular to c": 0.14}, "I": {"c": 0.186, "perpendicular to c": 0.169}}}, "ground_state": {"method": "r²SCAN+rVV10", "program": "dft", "energy_above_hull_meV_per_atom": 0, "magnetic_order": "none"}, "notes_on_the_results": {"notes": ["The optical frequencies at Γ are without the shift of the longitudinal modes, which takes none above the highest.", "The zone's boundary is listed only where a wave doubles the cell. The softest mode there has 65% of its kinetic energy on Rb and 31% on I, and moves the atoms mostly perpendicular to c.", "The remaining notes are on the crystal's structure and ground state.", "At its size, the gap in r²SCAN+rVV10 is typically 20 to 40% too narrow, by our tests, and can be under half the real one."]}, "run_times": {"this_property": ["r²SCAN+rVV10 single point, 51 runs: from 16 s (30 atoms, 32 k-points) to 1.9 min (60 atoms, 16 k-points) on 16 vCPUs (AMD EPYC), summing to 51 min.", "r²SCAN DFPT permittivity and Born charges with their ground state (30 atoms, 32 k-points, further k-points of its own for the field's response): 81 s on 16 vCPUs (AMD EPYC).", "phonopy, phonon spectrum and thermal properties from given force constants (30 atoms): 4 s on 4 vCPUs (AMD EPYC).", "phonopy, phonon density of states from given force constants (30 atoms): 3 s on 4 vCPUs (AMD EPYC).", "phonopy, phonon dispersion from given force constants (30 atoms): 2 s on 4 vCPUs (AMD EPYC).", "Together these used 14 vCPU-hours."]}}